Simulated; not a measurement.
{"formula": "C27H28AsI2PPd", "space_group": "P1", "property": "orbital make-up of the electronic states", "method": {"name": "r²SCAN+rVV10, with Löwdin's projections of the states", "program": "our DFT code", "known_error": "In our tests on 61 crystals, our DFT code and VASP agreed within 0.05 eV on a centre and 1 point on a share nine times in ten, but another choice of orbitals often changes a share by 10 to 60% of itself, and typically moves a centre by 0.1 eV, or by 0.3 for an early metal's d and 0.7 for a metal's p."}, "notes": ["Our DFT code projects the states on free atoms' orbitals, made orthogonal by Löwdin's method, and our own script averages over energy, so counts and shares are approximate.", "A shell's centre is the mean energy of the middle 80% of its filled states, over all its element's atoms, and its marks are the means around their 10% and 90% points. Its count includes its share of the bonds, so a formally empty shell has one too.", "Energies are from the valence-band top, and states are counted down to −12 eV, or −17 for C 2p, As 4s, As 4p, P 3p and I 5p. A shell may have gaps between its marks, so its centre is a mean and needn't be a level. Weight in a distant band can pull a mark far out, and the centre too.", "The shares of the highest filled and the lowest empty state are means over any states that are degenerate with them. Those within 0.3 eV can differ, since a flatter band nearby can outweigh that state.", "The rest of the states lies in shells that aren't named, such as most elements' outer s, or in no orbital, as between the atoms. Most metals' empty p shells aren't projected on, so their neighbours' counts and shares take in part of that weight.", "These states are calculated without spin–orbit coupling, which would split I 5p.", "The remaining notes are on the crystal's structure and ground state.", "In a crystal of molecules, the gap in r²SCAN+rVV10 was typically 35 to 45% narrower than by G₀W₀ in our tests."], "structure": {"cell": {"a": 8.893, "b": 8.898, "c": 9.249, "alpha": 98, "beta": 110.92, "gamma": 98.31}, "sites": [["Pd", "1a", 0.005, -0.0029, -0.0029], ["C", "1a", 0.0172, 0.3124, 0.4809], ["C", "1a", 0.0511, 0.4655, 0.5605], ["C", "1a", 0.0564, 0.2768, 0.3478], ["C", "1a", 0.1243, 0.5845, 0.509], ["C", "1a", 0.1249, 0.3974, 0.2941], ["C", "1a", 0.1594, 0.55, 0.3748], ["C", "1a", 0.2042, 0.0139, 0.3888], ["C", "1a", 0.2365, 0.0401, 0.5504], ["C", "1a", 0.3094, 0.9442, 0.3325], ["C", "1a", 0.3698, 0.9943, 0.6533], ["C", "1a", 0.363, 0.6596, 0.0198], ["C", "1a", 0.4437, 0.8995, 0.4366], ["C", "1a", 0.4733, 0.9239, 0.597], ["C", "1a", 0.5421, 0.7304, 0.0823], ["C", "1a", 0.5539, 0.4049, 0.6383], ["C", "1a", 0.5893, 0.5465, 0.7415], ["C", "1a", 0.6019, 0.8601, 0.0151], ["C", "1a", 0.6597, 0.5764, 0.2942], ["C", "1a", 0.6674, 0.6968, 0.1989], ["C", "1a", 0.6819, 0.0087, 0.1484], ["C", "1a", 0.6684, 0.3101, 0.6636], ["C", "1a", 0.6996, 0.1554, 0.0828], ["C", "1a", 0.7401, 0.5923, 0.8697], ["C", "1a", 0.8314, 0.7943, 0.2225], ["C", "1a", 0.8175, 0.355, 0.7934], ["C", "1a", 0.8426, 0.9714, 0.2684], ["C", "1a", 0.8545, 0.4971, 0.8964], ["As", "1a", 0.8018, 0.7969, 0.9993], ["P", "1a", 0.0317, 0.0758, 0.253], ["H", "1a", 0.0187, 0.492, 0.6621], ["H", "1a", 0.1506, 0.7035, 0.572], ["H", "1a", 0.1597, 0.0962, 0.5987], ["H", "1a", 0.1535, 0.3712, 0.1902], ["H", "1a", 0.2146, 0.6423, 0.3328], ["H", "1a", 0.2862, 0.9275, 0.2074], ["H", "1a", 0.2889, 0.7489, 0.0065], ["H", "1a", 0.3238, 0.5865, 0.9017], ["H", "1a", 0.3322, 0.5863, 0.0947], ["H", "1a", 0.3907, 0.0172, 0.7778], ["H", "1a", 0.4371, 0.3694, 0.5378], ["H", "1a", 0.5255, 0.846, 0.3926], ["H", "1a", 0.5003, 0.6206, 0.7198], ["H", "1a", 0.5115, 0.8791, 0.9077], ["H", "1a", 0.5804, 0.8914, 0.6771], ["H", "1a", 0.5376, 0.5016, 0.2507], ["H", "1a", 0.5792, 0.1644, 0.0011], ["H", "1a", 0.5973, 0.0183, 0.2095], ["H", "1a", 0.6409, 0.2004, 0.5824], ["H", "1a", 0.7477, 0.5031, 0.2906], ["H", "1a", 0.6951, 0.628, 0.4194], ["H", "1a", 0.7457, 0.2595, 0.1761], ["H", "1a", 0.7814, 0.1554, 0.0182], ["H", "1a", 0.8524, 0.0007, 0.3906], ["H", "1a", 0.9063, 0.2804, 0.814], ["H", "1a", 0.9387, 0.7548, 0.2944], ["H", "1a", 0.9603, 0.2224, 0.5243], ["H", "1a", 0.9725, 0.5335, 0.9955], ["I", "1a", 0.2606, 0.1999, 0.0022], ["I", "1a", 0.9216, 0.8758, 0.6929]], "relaxed_in": "r²SCAN+rVV10", "starting_structure": "a measured one from the Crystallography Open Database"}, "values": {"filled_shells": {"Pd 4d": {"electrons_per_atom": 9.2, "centre_eV": -2.32, "lower_mark_eV": -4.4, "upper_mark_eV": -0.8}, "C 2p": {"electrons_per_atom": 3.1, "centre_eV": null, "lower_mark_eV": null, "upper_mark_eV": -1.6}, "As 4s": {"electrons_per_atom": 1.3, "centre_eV": -10.68, "lower_mark_eV": -14.3, "upper_mark_eV": -4.8}, "As 4p": {"electrons_per_atom": 2.7, "centre_eV": null, "lower_mark_eV": null, "upper_mark_eV": -1.4}, "P 3p": {"electrons_per_atom": 2.8, "centre_eV": null, "lower_mark_eV": null, "upper_mark_eV": -1.6}, "H 1s": {"electrons_per_atom": 0.7, "centre_eV": -5.76, "lower_mark_eV": -9.9, "upper_mark_eV": -3.3}, "I 5p": {"electrons_per_atom": 5.5, "centre_eV": -1.01, "lower_mark_eV": -2.7, "upper_mark_eV": -0.2}}, "shares_within_0.3_eV_of_the_valence_band_top_percent": {"I 5p": 63, "C 2p": 22, "Pd 4d": 5, "As 4p": 3, "H 1s": 3, "P 3p": 2, "the rest": 2}, "shares_within_0.3_eV_of_the_conduction_band_bottom_percent": {"Pd 4d": 25, "I 5p": 24, "C 2p": 14, "P 3p": 10, "As 4p": 10, "As 4s": 5, "H 1s": 2, "the rest": 10}, "shares_of_the_highest_filled_state_percent": {"I 5p": 62, "C 2p": 27, "As 4p": 4, "H 1s": 3, "Pd 4d": 1, "the rest": 2}, "shares_of_the_lowest_empty_state_percent": {"Pd 4d": 25, "I 5p": 23, "C 2p": 14, "As 4p": 11, "P 3p": 10, "As 4s": 5, "H 1s": 2, "the rest": 10}}, "ground_state": {"method": "r²SCAN+rVV10", "program": "our DFT code", "energy_above_hull_meV_per_atom": 153, "magnetic_order": "none"}, "notes_on_the_results": {"notes": ["Part of C 2p lies far down, among the s bands, which pull its lower mark down to −11.3 eV, and can pull its centre too, which comes out at −5.38 eV, so neither is given as a value.", "Part of As 4p lies far down, among the s bands, which pull its lower mark down to −9.7 eV, and can pull its centre too, which comes out at −4.16 eV, so neither is given as a value.", "Part of P 3p lies far down, among the s bands, which pull its lower mark down to −11.0 eV, and can pull its centre too, which comes out at −4.96 eV, so neither is given as a value."]}, "run_times": {"this_property": ["Our DFT code, r²SCAN+rVV10 single point with density of states (60 atoms, 3×3×3 k-mesh, 7×7×7 k-mesh for the density of states): 6.9 min on 16 vCPUs (Intel Xeon)."]}}